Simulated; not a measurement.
{"formula": "Pd8CuAl2", "space_group": "C2/m", "property": "relaxed structure and formation energy", "method": {"name": "r²SCAN", "program": "dft", "known_error": "On alloys and other crystals with few anions or none in our tests, it missed measured formation enthalpies by 0.05 eV per atom and volumes by 1.5% on average. Its competing phases and elements may have used any of our builds. Put on one zero, their energies agreed within 0.13 meV per atom in nine of ten, but about one magnetic run in fifty ended in another state."}, "notes": ["A learned potential took the relaxation's first steps, and DFT finished it. No distortion of lower symmetry was looked for, except any that an order of spins or orbitals brings, so the crystal may be unstable against one.", "The hull is built from a list of measured and predicted phases of these elements, in the same method. Most of those were relaxed by a learned potential and then loosely by DFT, which in a few left the potential's cell as it was.", "In our tests the cohesive energies of 22 transition metals missed by 0.4 eV per atom on average, and a compound carries its elements' errors in proportion.", "The states at the Fermi level are averaged over about 0.1 eV.", "A label such as Pd1 counts that element's sites, in the structure's order.", "The formation energy is relative to fcc Pd (ferromagnetic in r²SCAN, unlike the real metal; the moments lower that metal by about 10 meV per Pd atom), fcc Cu and fcc Al.", "Our list of phases has no other structure of this formula, so none was compared."], "values": {"formation_energy_eV_per_atom": -0.485, "energy_above_hull_meV_per_atom": 33, "cohesive_energy_eV_per_atom": 4.47, "band_gap_eV": 0.0, "states_at_fermi_level_per_eV_per_atom": 0.39, "unenhanced_sommerfeld_coefficient_mJ_per_K2_per_mol_of_atoms": 0.93, "density_g_per_cm3": 10.17, "volume_Å3_per_atom": 14.39, "magnetic_order": "none", "dimensions_of_bonding": 3, "is_polar": false, "nearest_neighbours_Å": {"Pd–Al": 2.49, "Pd–Cu": 2.54}, "neighbours": {"Pd1": "3 Al (2 at 2.59 and 1 at 2.72 Å), 8 Pd at 2.71 to 2.97 Å and 1 Cu at 2.74 Å", "Pd2": "3 Al (1 at 2.49 and 2 at 2.80 Å), 1 Cu at 2.54 Å and 8 Pd at 2.71 to 2.78 Å [cuboctahedron]", "Pd3": "3 Al (1 at 2.58 and 2 at 2.62 Å), 7 Pd at 2.72 to 2.85 Å and 2 Cu at 2.88 Å", "Pd4": "1 Al at 2.57 Å, 9 Pd at 2.72 to 2.91 Å and 2 Cu at 2.77 Å [cuboctahedron]", "Cu": "12 Pd at 2.54 to 2.88 Å [cuboctahedron]", "Al": "10 Pd at 2.49 to 2.80 Å"}, "shortest_distances_of_other_pairs_Å": {"Al–Al": 3.09, "Cu–Al": 3.69}, "lowest_mixture_of_other_formulas": [{"formula": "Pd4CuAl", "space_group": "Cmmm", "share_of_atoms": 0.545, "formation_energy_eV_per_atom": -0.502, "structure_is_by_analogy": true}, {"formula": "Pd5Al", "space_group": "Pnma", "share_of_atoms": 0.318, "formation_energy_eV_per_atom": -0.463, "structure_is_from": "the Materials Project"}, {"formula": "Pd13Al5", "space_group": "C2/m", "share_of_atoms": 0.136, "formation_energy_eV_per_atom": -0.714, "structure_is_by_analogy": true}], "energy_above_that_mixture_meV_per_atom": 33}, "structure": {"cell": {"a": 13.437, "b": 4.046, "c": 6.149, "beta": 108.81}, "sites": [["Pd", "4i", 0.1038, 0, 0.4632], ["Pd", "4i", 0.1759, 0, 0.9285], ["Pd", "4i", 0.3476, 0, 0.7862], ["Pd", "4i", 0.4583, 0, 0.2666], ["Cu", "2a", 0, 0, 0], ["Al", "4i", 0.2815, 0, 0.3437]], "relaxed_in": "r²SCAN", "before_relaxation": {"source": "a calculated one from the Alexandria database", "space_group": "C2/m", "cell": {"a": 13.59, "b": 4.091, "c": 6.227, "beta": 108.96}, "sites": [["Pd", "4i", 0.1042, 0, 0.4634], ["Pd", "4i", 0.1761, 0, 0.9284], ["Pd", "4i", 0.3469, 0, 0.785], ["Pd", "4i", 0.4585, 0, 0.2665], ["Cu", "2a", 0, 0, 0], ["Al", "4i", 0.2822, 0, 0.3424]]}}, "notes_on_the_results": {"notes": ["The relaxed crystal is itself among the listed phases, one from Alexandria.", "No lower state came from starting with parallel spins."]}, "run_times": {"relaxation_and_ground_state": ["The learned potential PET-MAD, first guess at the structure, which DFT may not use (11 atoms): 12 s on 4 vCPUs (Intel Xeon).", "r²SCAN single point, 2 runs (11 atoms): 14 s (225 k-points, light settings) and 17 s (72 k-points, spin-polarised) on 4 vCPUs (AMD EPYC).", "r²SCAN single point, 3 runs (11 atoms): from 8 s (225 k-points, spin-polarised, light settings) to 14 s (576 k-points) on 16 vCPUs, summing to 32 s.", "r²SCAN relaxation, 2 runs (11 atoms): 15 s (243 k-points, 7 steps) and 22 s (576 k-points, 5 steps) on 16 vCPUs.", "r²SCAN single point with band energies (11 atoms, 336 k-points, bands at 431 k-points): 18 s on 16 vCPUs (AMD EPYC).", "Together these used 26 vCPU-minutes."]}}